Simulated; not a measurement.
{"formula": "Ga2TeSe2", "space_group": "Cc", "property": "band gap", "method": {"name": "HSE06, without phonons or spin–orbit coupling, but for the values that name the coupling", "program": "dft", "known_error": "In our tests on 150 semiconductors to which it gave 1 to 4 eV, HSE06 missed the measured gap by 0.3 eV on average, and was up to about 1 eV too narrow in ionic ones."}, "notes": ["The change that spin–orbit coupling makes to the gap is from HSE06 made self-consistent with it.", "In our tests on 16 gaps under 4 eV, HSE06 with the coupling was 0.2 eV narrower than measured on average, and it can be 1 eV narrower in an ionic crystal."], "caution": "The crystal's structure or ground state is in some doubt; see the notes after the results.", "values": {"band_gap_eV": 1.91, "gap_type": "direct", "valence_top_at": "Γ", "conduction_bottom_at": "Γ", "least_direct_gap_eV": 1.91, "band_gap_with_spin_orbit_eV": 1.75, "least_direct_gap_with_spin_orbit_eV": 1.75}, "structure": {"cell": {"a": 12.105, "b": 6.784, "c": 7.594, "beta": 120.13}, "sites": [["Ga", "4a", 0, 0.0674, 0], ["Ga", "4a", 0.1502, 0.4066, 0.4841], ["Te", "4a", 0.3552, 0.3719, 0.1041], ["Se", "4a", 0.022, 0.4149, 0.1091], ["Se", "4a", 0.1988, 0.0887, 0.6223]], "relaxed_in": "r²SCAN+rVV10", "starting_structure": "a calculated one from the Open Quantum Materials Database"}, "ground_state": {"method": "r²SCAN+rVV10", "program": "dft", "energy_above_hull_meV_per_atom": 29, "band_gap_eV": 1.43, "band_gap_with_spin_orbit_eV": 1.32, "magnetic_order": "none"}, "notes_on_the_results": {"notes": ["The remaining notes are on the crystal's structure and ground state.", "The crystal lies 29 meV per atom above another structure of this formula, one from the Materials Project in space group I4_1md."]}, "run_times": {"this_property": ["HSE06 single point with band energies (10 atoms, 60 k-points, bands at 3 k-points): 42 s on 16 vCPUs (AMD EPYC).", "HSE06 single point (10 atoms, 16 k-points): 13 s on 16 vCPUs (AMD EPYC).", "HSE06+SOC single point (10 atoms, 16 k-points): 71 s on 16 vCPUs (AMD EPYC).", "Together these used 34 vCPU-minutes."]}}